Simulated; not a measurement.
{"formula": "TbNiGa4", "space_group": "Cmcm", "property": "plasma frequency and Fermi velocity", "method": {"name": "r²SCAN", "program": "Our DFT code and BoltzTraP2 26.3.1", "known_error": "In our tests on 28 metals, its plasma frequencies missed the measured ones by 13% in the median and were mostly too high, most of all in the magnets Fe and FeSn, at 1.7 and 2.6 times the measured."}, "notes": ["BoltzTraP2 interpolated the bands from 1224 irreducible k-points. The sums over the Fermi surface are at 300 K, without spin–orbit coupling. The plasma frequency is Drude's, unscreened. All electrons are taken to have one mean free path λ, which isn't calculated. Correlations that make electrons heavier are left out.", "The remaining notes are on the crystal's structure and ground state.", "Tb is calculated as trivalent, with its 4f electrons held in the core, so their moment and levels are left out. Its PAW file is pslibrary's, regenerated with an added f projector that was set by agreement with VASP."], "values": {"plasma_frequency_eV": 4.77, "rms_fermi_velocity_1e5_m_per_s": 6.98, "resistivity_times_mean_free_path_1e-16_ohm_m2": 16.3, "lowest_plasma_frequency_eV": 3.58, "highest_plasma_frequency_eV": 5.45, "resistivity_times_mean_free_path_along_best_axis_1e-16_ohm_m2": 13.2, "resistivity_times_mean_free_path_along_worst_axis_1e-16_ohm_m2": 25.7}, "structure": {"cell": {"a": 4.066, "b": 15.205, "c": 6.522}, "sites": [["Tb", "4c", 0, 0.3819, 0.25], ["Ni", "4c", 0, 0.7241, 0.25], ["Ga", "4a", 0, 0, 0], ["Ga", "4c", 0, 0.572, 0.25], ["Ga", "8f", 0, 0.1866, 0.0522]], "relaxed_in": "r²SCAN", "starting_structure": "a calculated one from the Materials Project"}, "ground_state": {"method": "r²SCAN", "program": "our DFT code", "energy_above_hull_meV_per_atom": 4, "magnetic_order_without_4f_moments": "none"}, "notes_on_the_results": {"notes": ["The plasma frequency is 5.45 eV along a, 5.06 along c and 3.58 along b, with a root mean square of 4.77. On their own k-mesh, these sums have 0.30 states per eV and atom at the Fermi level.", "The resistivity times λ is 13.2 × 10⁻¹⁶ Ω m² along a, 14.5 along c and 25.7 along b, with a harmonic mean of 16.3."]}, "run_times": {"this_property": ["Our DFT code, r²SCAN single point with band energies, 7 runs (12 atoms, 240 k-points): from 14 s (bands at 80 k-points) to 42 s (bands at 1,224 k-points) on 16 vCPUs (AMD EPYC), summing to 2.6 min.", "BoltzTraP2, band interpolation and Boltzmann transport, 4 runs (12 atoms, 6 bands): from 5 s (201 irreducible k-points) to 9 s (1,224 irreducible k-points) on 4 vCPUs (AMD EPYC), summing to 26 s.", "Together these used 43 vCPU-minutes."]}}